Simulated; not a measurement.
{"formula": "Er2OBr3", "space_group": "C2/m", "property": "effective masses", "method": {"name": "r²SCAN+rVV10 without spin–orbit coupling or phonons, as the bare bands' conductivity masses, averaged over each edge's carriers at 300 K", "program": "Our DFT code and BoltzTraP2 26.3.1"}, "notes": ["A carrier's mass is the harmonic mean over directions.", "The distance to the next band is the least at one k-point, among the states within 0.1 eV of the edge.", "Real 4f levels, which are left out, can lie within the gap, and then take the place of a band edge.", "Values are capped at 50 mₑ. A heavier mass is only rough, and the interpolation's noise can make it far too light.", "Coordinates of k are in the reciprocal axes of the conventional cell.", "The remaining notes are on the crystal's structure and ground state.", "Er is calculated as trivalent, with its 4f electrons held in the core, so their moment and levels are left out. Its PAW file is pslibrary's, regenerated with an added f projector that was set by agreement with VASP.", "The gap of a halide in r²SCAN+rVV10 is typically 25 to 35% too narrow, by our tests."], "caution": "Some of these results are doubtful; see the notes after them.", "values": {"electron_mass_mₑ": 1.3, "electron_masses_by_direction_mₑ": {"along b": 0.94, "at 2° from a": 0.95, "at 2° from the normal to the ab plane": 8.0}, "electron_mass_within_layers_mₑ": 1.6, "electron_density_of_states_mass_mₑ": 2.5, "effective_density_of_conduction_states_at_300_K_per_cm3": 1e+20, "conduction_bottom_at": "near k = (0.15, 0, −0.24)", "distance_to_the_next_conduction_band_eV": 0.58, "hole_mass_mₑ": 10, "hole_masses_by_direction_mₑ": {"along b": 3.7, "at 4° from a": "over 50", "at 4° from the normal to the ab plane": "over 50"}, "hole_mass_within_layers_mₑ": 7.3, "hole_density_of_states_mass_mₑ": 12, "effective_density_of_valence_states_at_300_K_per_cm3": 9.9e+20, "valence_top_at": "near k = (0, 0.49, 0)", "distance_to_the_next_valence_band_eV": "over 3"}, "structure": {"cell": {"a": 16.65, "b": 3.858, "c": 10.706, "beta": 121.58}, "sites": [["Er", "4i", 0.0756, 0, 0.4557], ["Er", "4i", 0.3695, 0, 0.2208], ["O", "4i", 0.081, 0, 0.6682], ["Br", "4i", 0.1643, 0, 0.0135], ["Br", "4i", 0.2765, 0, 0.3842], ["Br", "4i", 0.455, 0, 0.7667]], "relaxed_in": "r²SCAN+rVV10", "starting_structure": "a calculated one from the Alexandria database"}, "ground_state": {"method": "r²SCAN+rVV10", "program": "our DFT code", "energy_above_hull_meV_per_atom": 13, "magnetic_order_without_4f_moments": "none"}, "notes_on_the_results": {"notes": ["Holes, whose edge lies at a point near k = (0, 0.49, 0): 3.74 mₑ along b, 56 at 4° from a and 190 at 4° from the normal to the ab plane, with a harmonic mean of 10.3. Within the layers the mass runs from 3.74 mₑ along b to 150 at 17° from the normal to the ab plane, with a harmonic mean of 7.30, or 6.97 with the heavier counted as 50. Their density-of-states mass, with all bands and valleys, is 11.6 mₑ. At the edge's own wavevector, the next band lies 3.58 eV lower. Among the states within 0.1 eV of the edge, that vertical distance falls to about 3.26 eV.", "HSE06 puts the conduction bottom at Γ, so the electrons' masses may differ from these."], "on_the_method": {"known_error": "We have no test on bands as narrow as its holes', whose masses depend strongly on the functional, and whose real carriers often hop as small polarons."}}, "run_times": {"this_property": ["Our DFT code, r²SCAN+rVV10 single point with band energies, 5 runs (12 atoms, 36 k-points): from 9 s (bands at 60 k-points) to 19 s (bands at 320 k-points) on 16 vCPUs (Intel Xeon), summing to 72 s.", "Our DFT code, r²SCAN+rVV10 single point with band energies (12 atoms, 36 k-points, bands at 2 k-points): 11 s on 4 vCPUs (Intel Xeon).", "BoltzTraP2, band interpolation and Boltzmann transport (12 atoms, 3 bands, 566 irreducible k-points): 4 s on 4 vCPUs (Intel Xeon).", "Together these used 20 vCPU-minutes."]}}